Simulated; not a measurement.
{"formula": "Hf2ON2", "space_group": "P1", "property": "band gap", "method": {"name": "HSE06, without phonons or spin–orbit coupling, but for the values that name the coupling", "program": "dft", "known_error": "In our tests on 150 semiconductors to which it gave 1 to 4 eV, HSE06 missed the measured gap by 0.3 eV on average, and was up to about 1 eV too narrow in ionic ones."}, "notes": ["HSE06's band edges were sought on its k-mesh, at points where the ground state's bands lie at or near their edges, and where its own levels pointed to a narrower gap. So a place that symmetry doesn't fix is usually taken from those bands, and is only rough.", "The change that spin–orbit coupling makes to the gap is from HSE06 made self-consistent with it.", "Coordinates of k are in the reciprocal axes of the conventional cell."], "caution": "The crystal's structure or ground state is in some doubt; see the notes after the results.", "values": {"band_gap_eV": 3.17, "gap_type": "indirect, but nearly direct", "valence_top_at": "near k = (0.5, 0.39, −0.46)", "conduction_bottom_at": "Γ", "least_direct_gap_eV": 3.2, "least_direct_gap_at": "Γ", "band_gap_with_spin_orbit_eV": 3.15, "gap_type_with_spin_orbit": "indirect", "least_direct_gap_with_spin_orbit_eV": 3.2}, "structure": {"cell": {"a": 8.648, "b": 8.719, "c": 8.723, "alpha": 109.67, "beta": 109.34, "gamma": 109.16}, "sites": [["Hf", "1a", 0, 0, 0], ["Hf", "1a", 0.0036, 0.4926, 0.4934], ["Hf", "1a", 0.0453, 0.8107, 0.2752], ["Hf", "1a", 0.2196, 0.5304, 0.2358], ["Hf", "1a", 0.2508, 0.2789, 0.5267], ["Hf", "1a", 0.2638, 0.782, 0.0274], ["Hf", "1a", 0.287, 0.0276, 0.8187], ["Hf", "1a", 0.473, 0.7425, 0.7872], ["Hf", "1a", 0.501, 0.5612, 0.0621], ["Hf", "1a", 0.5054, 0.0686, 0.5602], ["Hf", "1a", 0.5264, 0.3037, 0.2648], ["Hf", "1a", 0.7066, 0.5175, 0.7383], ["Hf", "1a", 0.7421, 0.7697, 0.5284], ["Hf", "1a", 0.7608, 0.2899, 0.0383], ["Hf", "1a", 0.795, 0.039, 0.3136], ["Hf", "1a", 0.9746, 0.2557, 0.7873], ["O", "1a", 0.0252, 0.0145, 0.7417], ["O", "1a", 0.2437, 0.0422, 0.5649], ["O", "1a", 0.2606, 0.5099, 0.4887], ["O", "1a", 0.5204, 0.0035, 0.7819], ["O", "1a", 0.708, 0.0009, 0.518], ["O", "1a", 0.7923, 0.7717, 0.2991], ["O", "1a", 0.8021, 0.5565, 0.5411], ["O", "1a", 0.9759, 0.7258, 0.9943], ["N", "1a", 0.0134, 0.0451, 0.2553], ["N", "1a", 0.0265, 0.2902, 0.5736], ["N", "1a", 0.2083, 0.7437, 0.7521], ["N", "1a", 0.2214, 0.5085, 0.9835], ["N", "1a", 0.2778, 0.0482, 0.0671], ["N", "1a", 0.3012, 0.8195, 0.3025], ["N", "1a", 0.4808, 0.2655, 0.4814], ["N", "1a", 0.4849, 0.5454, 0.3077], ["N", "1a", 0.4886, 0.5043, 0.7964], ["N", "1a", 0.5097, 0.3086, 0.009], ["N", "1a", 0.5306, 0.8259, 0.0635], ["N", "1a", 0.7212, 0.7935, 0.7653], ["N", "1a", 0.7399, 0.2341, 0.2552], ["N", "1a", 0.7669, 0.3239, 0.7995], ["N", "1a", 0.979, 0.5544, 0.2681], ["N", "1a", 0.9951, 0.2444, 0.0391]], "relaxed_in": "r²SCAN", "starting_structure": "a calculated one from the Materials Project"}, "ground_state": {"method": "r²SCAN", "program": "dft", "energy_above_hull_meV_per_atom": 6, "band_gap_eV": 2.43, "band_gap_with_spin_orbit_eV": 2.42, "magnetic_order": "none"}, "notes_on_the_results": {"notes": ["The remaining notes are on the crystal's structure and ground state.", "The crystal lies 6 meV per atom above another structure of this formula, one from the Materials Project in space group P1 too but with its atoms arranged differently."]}, "run_times": {"this_property": ["HSE06 single point with band energies (40 atoms, 3×3×3 k-mesh, bands at 9 k-points): 4.1 min on 32 vCPUs (Intel Xeon).", "HSE06 single point with band energies (40 atoms, 8 k-points, bands at 1 k-point): 74 s on 16 vCPUs (Intel Xeon).", "HSE06+SOC single point with band energies (40 atoms, 8 k-points, bands at 1 k-point): 11 min on 32 vCPUs (Intel Xeon).", "Together these used 8.2 vCPU-hours."]}}